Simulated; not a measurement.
{"formula": "Sr11Mg2Si10", "space_group": "C2/m", "property": "magnetic moments under pressure", "method": {"name": "r²SCAN, from cells of slightly less and more volume with the shape and atoms relaxed, at 0 K", "program": "dft", "known_error": "In our tests of r²SCAN on three strongly magnetic metals, the net moment's fall with pressure was within 12% of the measured one in two of them, but three times too small in YFe₂, and in 29 crystals whose d ln m/d ln V was 1 or more, another meta-GGA found no magnetic order in half, and typically differed by a factor of two in the rest."}, "notes": ["The remaining notes are on the crystal's structure and ground state.", "r²SCAN can give a metal moments that are too large, or that the real one lacks, and can choose the wrong order."], "caution": "The crystal's structure or ground state is in some doubt; see the notes after the results.", "structure": {"cell": {"a": 19.695, "b": 4.759, "c": 14.872, "beta": 112.09}, "sites": [["Sr", "2a", 0, 0, 0], ["Sr", "4i", 0.0717, 0, 0.4424], ["Sr", "4i", 0.1441, 0, 0.7162], ["Sr", "4i", 0.294, 0, 0.6223], ["Sr", "4i", 0.3425, 0, 0.8955], ["Sr", "4i", 0.4828, 0, 0.1971], ["Mg", "4i", 0.2801, 0, 0.0828], ["Si", "4i", 0.1113, 0, 0.2366], ["Si", "4i", 0.1433, 0, 0.9297], ["Si", "4i", 0.2398, 0, 0.2532], ["Si", "4i", 0.3307, 0, 0.4205], ["Si", "4i", 0.4544, 0, 0.4163]], "relaxed_in": "r²SCAN", "starting_structure": "a calculated one from the Materials Project"}, "values": {"log_moment_slope_with_log_volume": null, "hydrostatic_bulk_modulus_GPa": 43.6}, "ground_state": {"method": "r²SCAN", "program": "dft", "energy_above_hull_meV_per_atom": 6, "magnetic_order": "ferromagnetic", "kind_of_order_is_decided_in_this_method": false}, "notes_on_the_results": {"notes": ["With 2% less and more volume (steps of 0.02 in ln V), and the shape and atoms relaxed, in the same magnetic order, the pressure changes by +0.91 and −0.84 GPa, which is a bulk modulus of 43.6 GPa. Each 1% of volume changes a by 0.35%, b by 0.31% and c by 0.37%, and the angles too.", "The moments are too weak for a slope, at 0.043 μB per atom. From the squeezed cell to the stretched one, the integral of the spin density's size is 0.043, 0.043 and 0.043 μB per atom.", "The remaining notes are on the crystal's structure and ground state.", "The magnetic order is undecided, since no order with opposed spins was tried."]}, "run_times": {"this_property": ["r²SCAN relaxation in a fixed cell, 7 runs (23 atoms, 144 k-points, spin-polarised): from 39 s (1 step) to 2.8 min (5 steps) on 16 vCPUs (AMD EPYC), summing to 12 min."]}}